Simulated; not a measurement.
{"formula": "CuBO2", "space_group": "I-42d", "property": "effective masses", "method": {"name": "r²SCAN without spin–orbit coupling or phonons, as the bare bands' conductivity masses, averaged over each edge's carriers at 300 K", "program": "The DFT code and BoltzTraP2 26.3.1"}, "notes": ["A carrier's mass is the harmonic mean over directions.", "The distance to the next band is the least at one k-point, among the states within 0.1 eV of the edge.", "Values are capped at 50 mₑ. A heavier mass is only rough, and the interpolation's noise can make it far too light.", "Coordinates of k are in the reciprocal axes of the conventional cell.", "The remaining notes are on the crystal's structure and ground state.", "r²SCAN binds monovalent Cu in oxides too weakly against divalent Cu and the metal, by about 0.1 eV for each Cu atom in our test against measurement. So it makes Cu₂O unstable against CuO and Cu, though the real one is stable.", "r²SCAN puts Cu's and Ag's filled d levels too high, so such a compound's gap is typically 0.8 to 1.5 eV too narrow, and can close."], "caution": "Some of these results are doubtful; see the notes after them.", "values": {"electron_mass_mₑ": 0.54, "electron_masses_by_direction_mₑ": {"in the ab plane": 0.5, "along c": 0.63}, "electron_density_of_states_mass_mₑ": 0.54, "effective_density_of_conduction_states_at_300_K_per_cm3": 9.8e+18, "conduction_bottom_at": "Γ", "distance_to_the_next_conduction_band_eV": 3.24, "hole_mass_mₑ": 9.3, "hole_masses_by_direction_mₑ": {"in the ab plane": 6.6, "along c": "over 50"}, "hole_density_of_states_mass_mₑ": 22, "effective_density_of_valence_states_at_300_K_per_cm3": 2.6e+21, "valence_top_at": "near k = (0.52, 0, 0.01)", "distance_to_the_next_valence_band_eV": 0.0}, "structure": {"cell": {"a": 4.326, "c": 6.856}, "sites": [["Cu", "4a", 0, 0, 0], ["B", "4b", 0, 0, 0.5], ["O", "8d", 0.3695, 0.25, 0.125]], "relaxed_in": "r²SCAN", "starting_structure": "a guess, made by putting other elements into a known structure and scaling its cell"}, "ground_state": {"method": "r²SCAN", "program": "dft", "energy_above_hull_meV_per_atom": 232, "magnetic_order": "none"}, "notes_on_the_results": {"notes": ["Holes, whose edge lies at a point near k = (0.52, 0, 0.01): 6.58 mₑ in the ab plane and 54 along c, with a harmonic mean of 9.29. Their density-of-states mass, with all bands and valleys, is 22.3 mₑ. At the edge's own wavevector, the next band lies 0.20 eV lower. Among the states within 0.1 eV of the edge, that vertical distance falls to zero.", "The gap of these bands, 1.13 eV, is well under HSE06's with spin–orbit coupling, 2.86, so their edges may be other states than the real ones, or have other shapes."], "on_the_method": {"known_error": "We have no test on bands as narrow as its holes', whose masses depend strongly on the functional, and whose real carriers often hop as small polarons."}}, "run_times": {"this_property": ["r²SCAN single point with band energies, 6 runs (8 atoms, 128 k-points): from 3 s (bands at 1 k-point) to 14 s (bands at 320 k-points) on 4 vCPUs (AMD EPYC), summing to 54 s.", "BoltzTraP2, band interpolation and Boltzmann transport (8 atoms, 5 bands, 385 irreducible k-points): 20 s on 4 vCPUs (AMD EPYC).", "Together these used 4.9 vCPU-minutes."]}}